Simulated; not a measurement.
{"formula": "Ti4NbNi4P4", "space_group": "I4/m", "property": "optical response and colour of a metal", "method": {"name": "r²SCAN", "program": "dft", "known_error": "In our tests on 21 metals, its reflectance near 633 nm missed the measured one by 4 percentage points in the median, but by 19 to 28 in copper, TiN and AuAl₂, and in an earlier test by 38 in VN."}, "notes": ["The spectrum is that of independent particles, without local fields or spin–orbit coupling. The free electrons' damping isn't calculated, but taken as 0.1 eV. The transitions between bands are smeared by 0.1 eV, and their lifetimes, which would smooth peaks and dips, are left out.", "A reflectance is a flat surface's at normal incidence, and the colour is that of its mirror reflection in daylight. They and ε are means over polarisations. The film is free-standing and has that mean ε, and the sunlight is AM1.5G. The sphere is far smaller than the wavelength, and a value for a range is a mean over photon energy.", "The lowest plasmon is taken as the first energy at which ε₁ rises through zero with an ε₂ under 2, or under 5 if that zero is sharp. The strongest peak of energy loss can lie far higher. Over 8 eV ε₁ often grazes zero, so the plasmon can be many eV wide, and another zero could have counted. Its energy hasn't been tested against measurement."], "values": {"unscreened_plasma_energy_of_free_electrons_eV": 2.77, "least_unscreened_plasma_energy_over_polarisations_eV": 2.58, "polarisation_of_plasmon_and_onset": "along c", "lowest_plasmon_eV": 20.76, "interband_onset_eV": null, "reflectance_percent": {"450 nm": 50, "550 nm": 48, "633 nm": 49, "650 nm": 50}, "permittivity_at_633_nm": {"ε1": 3.3, "ε2": 18}, "interband_ε2": {"0.5 eV": 54, "0.75 eV": 43, "1 eV": 33, "1.25 eV": 32, "1.5 eV": 25, "2 eV": 18, "3 eV": 16, "5 eV": 10}, "colour_CIELAB": {"L*": 75, "a*": 1, "b*": -1, "C*": 2}, "sunlight_absorbed_by_an_opaque_piece_percent": 46, "daylight_through_a_10_nm_film_percent": 25, "width_of_hyperbolic_range_eV": 0.0, "absorption_of_a_small_sphere_in_water_um2_per_um3": {"400 to 700 nm": 13, "700 to 1350 nm": 5.1}, "mean_interband_ε2_from_800_to_2500_nm": 36}, "structure": {"cell": {"a": 9.791, "c": 3.491}, "sites": [["Ti", "8h", 0.3003, 0.3723, 0], ["Nb", "2a", 0, 0, 0], ["Ni", "8h", 0.1088, 0.5837, 0], ["P", "8h", 0.0598, 0.2558, 0]], "relaxed_in": "r²SCAN", "starting_structure": "a calculated one, made by putting other elements into a structure from the Materials Project or the Crystallography Open Database and relaxing it with the learned potential PET-OMat"}, "ground_state": {"method": "r²SCAN", "program": "dft", "energy_above_hull_meV_per_atom": 0, "magnetic_order": "none"}, "notes_on_the_results": {"notes": ["The free electrons' plasma energy is 2.77 eV (2.6 across c and 3.1 along c). The plasmon is given for light polarised along c, where the crystal conducts best. That polarisation's ε₁ first rises through zero at 0.60 eV, but with an ε₂ of 39 that is too damped to count as a plasmon. The lowest zero that is sharp, or has little loss, is the plasmon at 20.76 eV.", "For light polarised along c, the ε₂ of the transitions between bands is already over 1 at 0.3 eV, the lowest energy that is looked at, so no onset is given. A clear window, in which it stays under 1 just above the plasmon, is looked for only where the plasmon lies under 5 eV.", "At 633 nm, depending on the polarisation, it reflects 48% across c and 51% along c, a contrast of 3 points.", "The absorption of a small sphere of it in water has no strong, clear peak between 0.5 and 5 eV, but rises to 47 μm² per μm³ by 5 eV. The sphere's plasmon needs ε₁ near −3.5 and a small ε₂.", "From 6.58 eV to 7.76 eV, ε₁ is negative for one polarisation and positive for another, and that is the widest of several such stretches. But to count as hyperbolic it has to be larger in size than ε₂ in both, and no such range is 0.05 eV wide. Within that stretch it comes nearest at 7.68 eV, where ε is 0.82 + 8.1i across c and −0.72 + 7.9i along c."]}, "run_times": {"this_property": ["r²SCAN single point with independent-particle optics (13 atoms, 375 k-points, 177 bands, k·p interpolation between the k-points): 1.9 min on 4 vCPUs (AMD EPYC)."]}}